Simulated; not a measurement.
{"formula": "C18H15ClN2", "space_group": "P-1", "property": "orbital make-up of the electronic states", "method": {"name": "r²SCAN+rVV10, with Löwdin's projections of the states", "program": "our DFT code", "known_error": "In our tests on 61 crystals, our DFT code and VASP agreed within 0.05 eV on a centre and 1 point on a share nine times in ten, but another choice of orbitals often changes a share by 10 to 60% of itself, and typically moves a centre by 0.1 eV, or by 0.3 for an early metal's d and 0.7 for a metal's p."}, "notes": ["Our DFT code projects the states on free atoms' orbitals, made orthogonal by Löwdin's method, and our own script averages over energy, so counts and shares are approximate.", "A shell's centre is the mean energy of the middle 80% of its filled states, over all its element's atoms, and its marks are the means around their 10% and 90% points. Its count includes its share of the bonds, so a formally empty shell has one too.", "What a shell has below the lowest energy that is counted, as in the 2s bands of N, O and F, is left out, so its count can be short.", "Energies are from the valence-band top, and states are counted down to −12 eV. A shell may have gaps between its marks, so its centre is a mean and needn't be a level. Weight in a distant band can pull a mark far out, and the centre too.", "The shares of the highest filled and the lowest empty state are means over any states that are degenerate with them. Those within 0.3 eV can differ, since a flatter band nearby can outweigh that state.", "The rest of the states lies in shells that aren't named, such as most elements' outer s, or in no orbital, as between the atoms.", "The remaining notes are on the crystal's structure and ground state.", "In a crystal of molecules, the gap in r²SCAN+rVV10 was typically 35 to 45% narrower than by G₀W₀ in our tests."], "structure": {"cell": {"a": 7.3, "b": 9.304, "c": 11.226, "alpha": 79.07, "beta": 75.08, "gamma": 76.96}, "sites": [["C", "2i", 0.0798, 0.2923, 0.4575], ["C", "2i", 0.1018, 0.1679, 0.5465], ["C", "2i", 0.2375, 0.8905, 0.6926], ["C", "2i", 0.2381, 0.7677, 0.795], ["C", "2i", 0.2128, 0.3822, 0.8315], ["C", "2i", 0.2263, 0.5207, 0.8593], ["C", "2i", 0.2567, 0.7875, 0.9126], ["C", "2i", 0.2202, 0.3809, 0.4196], ["C", "2i", 0.2605, 0.67, 0.0069], ["C", "2i", 0.2241, 0.2572, 0.9182], ["C", "2i", 0.2481, 0.529, 0.9806], ["C", "2i", 0.2615, 0.1309, 0.6015], ["C", "2i", 0.2756, 0.6901, 0.1325], ["C", "2i", 0.2575, 0.3983, 0.0676], ["C", "2i", 0.2476, 0.2631, 0.0383], ["C", "2i", 0.2647, 0.1241, 0.1304], ["C", "2i", 0.3823, 0.3451, 0.4703], ["C", "2i", 0.4003, 0.2226, 0.5614], ["H", "2i", 0.0083, 0.9005, 0.4212], ["H", "2i", 0.0468, 0.6787, 0.5822], ["H", "2i", 0.1416, 0.6764, 0.2013], ["H", "2i", 0.1522, 0.0615, 0.1353], ["H", "2i", 0.2051, 0.8667, 0.6091], ["H", "2i", 0.1958, 0.3785, 0.7391], ["H", "2i", 0.2026, 0.4801, 0.3523], ["H", "2i", 0.2683, 0.8969, 0.9265], ["H", "2i", 0.2165, 0.1517, 0.8934], ["H", "2i", 0.3024, 0.8009, 0.1314], ["H", "2i", 0.2745, 0.403, 0.1598], ["H", "2i", 0.2545, 0.1485, 0.2234], ["H", "2i", 0.3927, 0.609, 0.1644], ["H", "2i", 0.4038, 0.05, 0.1037], ["H", "2i", 0.495, 0.411, 0.4392], ["N", "2i", 0.2199, 0.6395, 0.7685], ["N", "2i", 0.2771, 0.0153, 0.6992], ["Cl", "2i", 0.4006, 0.8179, 0.3725]], "relaxed_in": "r²SCAN+rVV10", "starting_structure": "a measured one from the Crystallography Open Database"}, "values": {"filled_shells": {"C 2p": {"electrons_per_atom": 2.8, "centre_eV": -4.83, "lower_mark_eV": -9.2, "upper_mark_eV": -1.1}, "H 1s": {"electrons_per_atom": 0.7, "centre_eV": -5.47, "lower_mark_eV": -9.6, "upper_mark_eV": -2.9}, "N 2p": {"electrons_per_atom": 3.5, "centre_eV": -3.55, "lower_mark_eV": -8.7, "upper_mark_eV": -0.7}, "Cl 3p": {"electrons_per_atom": 5.1, "centre_eV": -3.33, "lower_mark_eV": -6.6, "upper_mark_eV": -1.5}}, "shares_within_0.3_eV_of_the_valence_band_top_percent": {"C 2p": 75, "N 2p": 15, "Cl 3p": 5, "H 1s": 3, "the rest": 2}, "shares_within_0.3_eV_of_the_conduction_band_bottom_percent": {"C 2p": 63, "N 2p": 31, "H 1s": 2, "Cl 3p": 1, "the rest": 3}, "shares_of_the_highest_filled_state_percent": {"C 2p": 69, "N 2p": 20, "Cl 3p": 6, "H 1s": 2, "the rest": 2}, "shares_of_the_lowest_empty_state_percent": {"C 2p": 63, "N 2p": 31, "H 1s": 2, "Cl 3p": 1, "the rest": 3}}, "ground_state": {"method": "r²SCAN+rVV10", "program": "our DFT code", "energy_above_hull_meV_per_atom": 214, "magnetic_order": "none"}, "notes_on_the_results": {"notes": ["The remaining notes are on the crystal's structure and ground state.", "Its volume ends 7% smaller than in the measured structure from which it began. The calculation leaves out thermal and zero-point expansion."]}, "run_times": {"this_property": ["Our DFT code, r²SCAN+rVV10 single point with density of states (72 atoms, 36 k-points, 336-point k-mesh for the density of states): 4.4 min on 16 vCPUs (Intel Xeon)."]}}